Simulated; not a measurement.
{"formula": "Sc5CoPd4", "space_group": "P4/mmm", "property": "Bader charges", "method": {"name": "r²SCAN, with Bader's analysis of the density", "program": "our DFT code", "known_error": "In our tests on over 100 crystals, our DFT code's and VASP's mean charges of an element differed by 0.01 e in the median, and by about 0.3 e at most, in perchlorates, where our DFT code's match a calculation with all the electrons."}, "notes": ["Sites are numbered by element in the order of the structure's list, and are given only where an element's atoms differ by 0.05 e or more.", "A Bader charge is not an oxidation state: in a salt it's usually smaller, and in an alloy it also counts how the atoms share the space.", "Our own script averages the atoms' charges, and gives any maximum of the density on a bond between two like atoms of a non-metal or metalloid to those atoms.", "Electrons between the atoms, as in an electride, count as an atom's unless the density has a maximum there.", "The remaining notes are on the crystal's structure and ground state.", "r²SCAN puts the magnetic metals Cr, Fe and Co too low in energy beside many of their compounds, so one that has been made can seem unstable, most of all where that element is among its competing phases.", "r²SCAN can give a metal moments that are too large, or that the real one lacks, and can choose the wrong order."], "caution": "The crystal's structure or ground state is in some doubt; see the notes after the results.", "values": {"mean_charges_e": {"Sc": 1.56, "Co": -1.5, "Pd": -1.58}, "charges_of_unlike_sites_e": {"Sc1": 1.6, "Sc2": 1.6, "Sc3": 1.5}, "mean_basin_volumes_Å3": {"Sc": 10.9, "Co": 21.5, "Pd": 24.6}}, "structure": {"cell": {"a": 3.25, "c": 16.498}, "sites": [["Sc", "1a", 0, 0, 0], ["Sc", "2g", 0, 0, 0.2036], ["Sc", "2g", 0, 0, 0.4077], ["Co", "1d", 0.5, 0.5, 0.5], ["Pd", "2h", 0.5, 0.5, 0.1027], ["Pd", "2h", 0.5, 0.5, 0.3038]], "relaxed_in": "r²SCAN", "starting_structure": "a calculated one from the Alexandria database"}, "ground_state": {"method": "r²SCAN", "program": "our DFT code", "energy_above_hull_meV_per_atom": 7, "magnetic_order": "ferromagnetic", "kind_of_order_is_decided_in_this_method": false}, "notes_on_the_results": {"notes": ["The remaining notes are on the crystal's structure and ground state.", "The magnetic order is undecided, since the lowest states are too close to rank with confidence."]}, "run_times": {"this_property": ["Our DFT code, r²SCAN single point with Bader charges (10 atoms, 484 k-points, spin-polarised): 78 s on 4 vCPUs (AMD EPYC)."]}}